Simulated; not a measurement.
{"formula": "SrIr2Ga3", "space_group": "Cmcm", "property": "Bader charges", "method": {"name": "r²SCAN, with Bader's analysis of the density", "program": "our DFT code", "known_error": "In our tests on over 100 crystals, our DFT code's and VASP's mean charges of an element differed by 0.01 e in the median, and by about 0.3 e at most, in perchlorates, where our DFT code's match a calculation with all the electrons."}, "notes": ["Sites are numbered by element in the order of the structure's list, and are given only where an element's atoms differ by 0.05 e or more.", "A Bader charge is not an oxidation state: in a salt it's usually smaller, and in an alloy it also counts how the atoms share the space.", "Our own script averages the atoms' charges, and gives any maximum of the density on a bond between two like atoms of a non-metal or metalloid to those atoms.", "Electrons between the atoms, as in an electride, count as an atom's unless the density has a maximum there.", "The values leave out spin–orbit coupling."], "structure": {"cell": {"a": 10.163, "b": 7.833, "c": 5.659}, "sites": [["Sr", "4c", 0, 0.16, 0.25], ["Ir", "8e", 0.2991, 0, 0], ["Ga", "4c", 0, 0.5634, 0.25], ["Ga", "8g", 0.1903, 0.7808, 0.25]], "relaxed_in": "r²SCAN", "starting_structure": "a calculated one from the Open Quantum Materials Database"}, "values": {"mean_charges_e": {"Sr": 1.39, "Ir": -1.15, "Ga": 0.3}, "charges_of_unlike_sites_e": {"Ga1": 0.39, "Ga2": 0.26}, "mean_basin_volumes_Å3": {"Sr": 19.2, "Ir": 23.0, "Ga": 15.8}}, "ground_state": {"method": "r²SCAN", "program": "our DFT code", "energy_above_hull_meV_per_atom": 0, "magnetic_order": "none"}, "run_times": {"this_property": ["Our DFT code, r²SCAN single point with Bader charges (12 atoms, 420 k-points): 16 s on 16 vCPUs (AMD EPYC)."]}}